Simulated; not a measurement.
{"formula": "PbLu2Se4", "space_group": "Pnma", "property": "refractive index and optical absorption", "method": {"name": "r²SCAN+rVV10 by independent particles, moved to HSE06's gap, without excitons, local fields, phonons or spin–orbit coupling", "program": "dft", "known_error": "In our tests on 54 crystals with direct gaps over 1.2 eV, it missed the refractive index measured below the gap by 3% on average, while Abbe numbers were about a quarter too high, and absorption near the edge was often only half the measured."}, "notes": ["If p, d or f levels of Pb form a band edge, spin–orbit coupling mixes them, which can brighten a weak or forbidden transition, though not one that parity forbids.", "The onsets share the error of HSE06's gap. In our tests on 56 compounds of Tl, Pb or Bi, HSE06 without spin–orbit coupling missed the measured gap by 0.5 eV on average, and was usually too wide.", "The remaining notes are on the crystal's structure and ground state.", "Without spin–orbit coupling, the gap in r²SCAN+rVV10 of a compound of Pb, Bi or Po can be far wider than the real one, as it is in PbTe and Bi₂Te₃.", "With spin–orbit coupling a gap in r²SCAN+rVV10 is usually too narrow, so it needn't be nearer the real one than the gap without."], "caution": "Some of these results are doubtful; see the notes after them.", "structure": {"cell": {"a": 12.559, "b": 4.02, "c": 14.563}, "sites": [["Pb", "4c", 0.2536, 0.25, 0.1733], ["Lu", "4c", 0.057, 0.25, 0.3856], ["Lu", "4c", 0.0874, 0.25, 0.9081], ["Se", "4c", 0.0923, 0.25, 0.5729], ["Se", "4c", 0.2979, 0.25, 0.8356], ["Se", "4c", 0.3748, 0.25, 0.5366], ["Se", "4c", 0.4597, 0.25, 0.284]], "relaxed_in": "r²SCAN+rVV10", "starting_structure": "a calculated one from the Materials Project"}, "values": {"refractive_index_at_long_wavelengths": 2.85, "electronic_permittivity": 8.12, "refractive_index_at_589_nm": 3.13, "refractive_index_at_589_nm_by_polarisation": {"along a": 3.13, "along b": 3.12, "along c": 3.14}, "birefringence_at_long_wavelengths": 0.022, "birefringence_at_589_nm": 0.019, "abbe_number": null, "onset_of_direct_absorption_at_1_per_μm_eV": 2.93, "onset_above_band_gap_eV": 0.58, "onset_of_direct_absorption_at_10_per_μm_eV": 3.24, "direct_absorption_at_589_nm_per_μm": 0, "efficiency_of_an_ideal_solar_cell_0.5_μm_thick_by_direct_absorption_percent": 4.7}, "ground_state": {"method": "r²SCAN+rVV10", "program": "dft", "energy_above_hull_meV_per_atom": 4, "magnetic_order": "none"}, "notes_on_the_results": {"notes": ["Every transition is moved up by 0.42 eV, which makes the least direct gap 2.60 eV, as in HSE06. The band gap in HSE06 is 2.35 eV, and without phonons nothing is absorbed between the two.", "The transition across r²SCAN+rVV10's least direct gap, at Γ, is forbidden or nearly so: its Kane energy 2|p|²/m is under 0.01 eV. The first transition at that point whose mean Kane energy is 1 eV or more lies 0.32 eV higher.", "Direct absorption that is under 1 per μm, but can still matter in a thick piece, begins at the least direct gap of 2.60 eV.", "The polarisations' onsets lie close together: their spread, from where one reaches 1 per μm to where all do, is 0.04 eV.", "Up to 10 eV, the mean ε₂, smoothed by 0.1 eV, has peaks of 18 at 4.1 eV and 5.8 at 7.9 eV.", "The mean index rises by 0.2693 from 656 to 486 nm, for an Abbe number of 7.9, which doesn't count, since the crystal absorbs at or near those wavelengths.", "Sunlight (AM1.5G) offers 8.2 mA/cm² above the band gap of 2.35 eV, of which a film 500 nm thick on a mirror, with no reflection at its front, absorbs 2.5 by direct transitions. With only the radiative loss of a perfect absorber with that gap, a film's efficiency would be 4.7%.", "Spin–orbit coupling, which is left out, narrows the least direct gap by 0.43 eV, and may move the onsets by as much. A solar cell's efficiency could be far from this one.", "The remaining notes are on the crystal's structure and ground state.", "The ground state's band edges weren't searched for again with spin–orbit coupling, so its gap with that may be too wide."]}, "run_times": {"this_property": ["HSE06 single point with band energies (28 atoms, 12 k-points, bands at 5 k-points): 77 s on 32 vCPUs (Intel Xeon).", "r²SCAN+rVV10 single point with independent-particle optics (28 atoms, 24 k-points, 428 bands, k·p interpolation between the k-points): 5.7 min on 4 vCPUs (Intel Xeon).", "r²SCAN+rVV10 single point with independent-particle optics (28 atoms, 24 k-points, 1 k-point for the optics, 90 empty bands): 62 s on 16 vCPUs (Intel Xeon).", "Together these used 81 vCPU-minutes."]}}